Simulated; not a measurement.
{"material": "amorphous SiO₂/largely crystalline HfO₂ with an oxide layer of 50% Sc and 50% Te", "family": "dipole layers between amorphous silica and largely crystalline hafnia", "design": {"dopant": "Sc", "codopant": "Te", "share": 50}, "added_cations_1e14_per_cm2": {"Sc": 3.63, "Te": 3.63}, "method": "Learned potentials made this structure. NEP89 quenched the two films, and PET-MAD relaxed them, and then, with every mass set to 25 u, melted the middle of the stack at 5000 K, held it at 3200 K for 4.5 ps, cooled it to 1400 K in 9 ps and then to 100 K, and relaxed it. r²SCAN at 500 eV (PAW, Γ point, dipole correction) then relaxed it for up to 12 steps, towards 0.12 eV/Å. Atoms tagged 0 stayed where the potentials put them, and those tagged 2 moved as one body. The undoped stacks' and crystalline oxides' values were calculated beforehand in the DFT code, with the same PAW files. A threshold shift is the vacuum step of a blank, which is the same stack with a layer of HfO₂, less this stack's.", "check_against_measurements": "This method missed its check: for six elements, differences between mean shifts were 0.32 V off, where 0.25 was allowed and predicting no change gives 0.44. That supports a large change's direction, and not its size. The other quantities are unchecked. Measured with Sc alone, in other stacks: −0.05 V for a whole film of its oxide, with fixed charge taken out (Adachi et al., ECS Transactions 11(4), 157, 2007). No measured shift was compared for Te.", "limits": "There is no silicon channel, gate metal or fixed charge, and the layer was put at the interface by hand. The potentials have no explicit long-range electrostatics. PET-MAD's energies favour large dipoles more than r²SCAN's do, so it probably exaggerates differences between layers. The slab's free faces can set its gap. The melt's height is fixed by an assumed volume for each oxide, which the added thickness mostly repeats.", "note": "This is one small glass. Its step scatters from glass to glass by 0.6 to 1.2 V, depending on the layer, so only the mean of many is a prediction. A state's shares are as the DFT code divides it among the atoms, and another division would give other shares.", "zero_of_the_shifts": "The blank only adds HfO₂ to HfO₂, which should shift nothing, yet its vacuum step lies 0.26 ± 0.05 V from that of the stack with no layer, for an unknown cause. So the zero of these shifts is unsure by about that much, and those from the blank were mostly more negative than the measured ones.", "threshold_shift_of_all_cells_V": {"mean": -0.511, "standard_error": 0.065, "cells": 126, "mean_from_the_stack_with_no_layer": -0.248}, "r2SCAN": {"vacuum_step_hafnia_less_silica_eV": -1.167, "slab_gap_eV": 3.782, "highest_filled_state_shares": {"O": 0.74, "Si": 0.0, "Hf": 0.05, "Sc": 0.01, "Te": 0.2}, "lowest_empty_state_shares": {"O": 0.44, "Si": 0.04, "Hf": 0.01, "Sc": 0.02, "Te": 0.49}, "threshold_shift_V": 0.168, "largest_force_left_eV_per_angstrom": 0.17, "dopants": {"Sc": {"effective_coordination_number": 4.44, "oxygen_bond_angstrom": 2.046, "share_of_its_oxygens_on_Si": 0.12, "share_of_its_oxygens_on_Hf": 0.59}, "Te": {"effective_coordination_number": 3.46, "oxygen_bond_angstrom": 1.955, "share_of_its_oxygens_on_Si": 0.29, "share_of_its_oxygens_on_Hf": 0.36}}, "Si_O_Si_bridges": 44, "oxygens_on_one_Si": 8, "O_O_bonds": 0}, "structure_from_the_learned_potentials": {"cell_angstrom": [10.5, 10.5, 30.0], "elements": "O O Si Si Si Si O Si O O O Si O O O O O O O O Si Si Si Si O O O O O O O Si O O O O O O Si O Si O O O Si Si Si Si O O Si Si Si O O O Si O O O O O O Si Si Si O O O O O O Hf O O O Hf O Hf O O Hf Hf O Hf O O O O Hf O Hf Hf O O O O O O O O O O O O O O O O Hf O O Hf Hf O Hf O O O O Hf Hf Hf O Hf Hf Hf Hf O O O O O O Hf O O O O Hf Hf O O Hf O O O Sc O Sc Te O O Te O O Te O Sc Sc O O O O Te O", "tags": "0100001111100111010100100100001000100110110110111110111110110001001100001121112222212221222111221122212121111112122221121212122112112221121121211111111111111111111111", "positions_angstrom": [[1.488, 1.186, 7.203], [3.838, 1.379, 10.335], [5.208, 3.607, 6.547], [2.001, 6.512, 8.768], [0.108, 1.765, 7.898], [2.524, 10.424, 6.977], [0.385, 3.799, 11.342], [8.07, 1.063, 12.084], [3.626, 3.292, 12.084], [3.823, 0.839, 12.964], [7.045, 2.305, 12.231], [10.142, 4.735, 8.198], [2.964, 9.984, 8.496], [9.774, 9.093, 10.772], [4.47, 9.319, 10.266], [3.51, 5.671, 12.933], [0.076, 7.246, 5.404], [9.15, 7.869, 13.202], [6.92, 10.474, 6.416], [5.836, 9.256, 13.08], [5.449, 0.636, 6.75], [6.545, 5.991, 6.689], [4.35, 4.736, 11.897], [3.738, 6.014, 6.412], [5.057, 3.62, 8.164], [6.726, 3.877, 10.138], [7.717, 6.801, 5.933], [5.443, 2.107, 6.07], [2.614, 6.814, 5.58], [1.752, 9.341, 6.046], [2.535, 7.269, 10.116], [5.653, 4.68, 9.227], [9.348, 0.839, 7.388], [1.266, 7.563, 7.772], [7.768, 7.868, 10.853], [9.539, 5.99, 7.377], [3.376, 6.123, 7.997], [3.706, 9.473, 14.826], [9.691, 4.857, 11.02], [9.103, 8.836, 6.518], [4.074, 0.536, 14.531], [0.236, 1.778, 9.514], [10.342, 3.314, 7.417], [9.559, 1.618, 11.881], [7.039, 3.836, 11.715], [9.23, 7.217, 6.333], [3.244, 1.763, 11.789], [6.747, 10.006, 14.215], [4.452, 5.031, 10.288], [9.215, 4.526, 9.502], [0.333, 2.185, 11.082], [4.172, 0.146, 9.375], [3.713, 8.052, 10.914], [8.458, 4.537, 12.026], [10.094, 6.405, 11.197], [3.135, 8.458, 12.433], [9.253, 7.743, 11.632], [7.96, 9.428, 8.613], [1.65, 1.567, 11.746], [7.592, 0.146, 10.849], [6.523, 4.466, 6.121], [3.907, 4.44, 5.984], [3.986, 0.092, 6.23], [8.224, 9.303, 10.187], [1.427, 7.761, 6.155], [8.323, 10.082, 7.186], [2.864, 2.267, 18.575], [4.999, 7.193, 11.524], [5.176, 6.732, 6.222], [1.083, 5.178, 8.808], [6.45, 5.825, 8.34], [5.37, 0.556, 8.369], [7.435, 6.809, 20.461], [7.742, 8.404, 19.331], [7.522, 4.214, 22.774], [0.229, 7.304, 15.587], [3.85, 1.477, 20.36], [2.723, 6.568, 15.37], [7.523, 7.994, 24.153], [0.528, 6.748, 22.572], [4.023, 4.219, 22.784], [5.774, 5.33, 23.057], [4.021, 7.997, 24.159], [5.729, 3.07, 17.535], [5.773, 0.086, 23.066], [0.523, 4.218, 22.783], [9.273, 1.448, 24.546], [7.323, 0.342, 18.865], [2.272, 1.453, 24.553], [4.023, 2.749, 24.177], [5.773, 1.45, 24.543], [9.438, 8.726, 15.039], [5.839, 9.286, 19.402], [4.012, 10.297, 19.026], [2.273, 9.146, 24.59], [2.273, 3.898, 24.596], [2.161, 10.31, 16.86], [3.526, 1.746, 15.459], [9.269, 3.894, 24.595], [0.526, 9.472, 22.773], [4.015, 1.5, 22.59], [9.312, 5.861, 20.806], [2.271, 6.703, 24.537], [0.588, 9.714, 14.624], [7.521, 1.496, 22.588], [0.302, 0.694, 18.726], [2.119, 4.313, 16.771], [5.855, 5.484, 20.906], [10.415, 8.549, 19.748], [5.987, 4.199, 19.083], [7.93, 3.228, 19.569], [4.011, 6.748, 22.573], [9.202, 9.86, 18.762], [0.525, 7.996, 24.158], [5.775, 9.142, 24.585], [2.273, 0.092, 23.071], [7.523, 9.468, 22.767], [2.298, 5.554, 20.931], [7.449, 5.625, 18.81], [4.021, 9.473, 22.773], [0.709, 6.94, 20.504], [0.523, 2.749, 24.178], [7.337, 1.566, 20.449], [9.274, 6.698, 24.525], [0.61, 1.622, 20.467], [9.273, 5.329, 23.057], [2.272, 5.336, 23.062], [4.176, 6.755, 20.316], [5.703, 0.258, 20.943], [5.776, 3.895, 24.596], [5.509, 2.69, 20.344], [2.509, 7.982, 20.243], [5.771, 6.701, 24.524], [0.525, 1.5, 22.591], [7.523, 2.747, 24.174], [5.766, 8.038, 20.97], [9.23, 0.665, 20.869], [9.272, 9.139, 24.583], [0.102, 2.247, 15.997], [1.937, 8.721, 15.606], [9.274, 0.086, 23.066], [2.178, 0.314, 20.924], [7.521, 6.742, 22.57], [2.227, 4.135, 19.318], [0.736, 5.746, 18.868], [7.783, 3.048, 15.494], [4.071, 5.047, 19.067], [5.756, 2.793, 15.716], [4.804, 7.743, 18.7], [1.926, 1.81, 16.846], [4.663, 7.733, 13.381], [8.007, 0.244, 13.481], [5.728, 0.704, 14.807], [2.143, 9.446, 18.804], [2.399, 2.87, 20.887], [9.469, 9.317, 16.974], [9.544, 3.648, 15.367], [7.372, 9.04, 15.285], [1.062, 6.11, 16.918], [9.284, 4.611, 18.967], [4.723, 4.453, 15.194], [5.863, 4.609, 12.5], [0.265, 3.342, 19.515], [9.697, 4.784, 16.901], [2.923, 4.744, 14.846], [2.011, 7.902, 17.542]]}, "structure_after_r2SCAN": {"cell_angstrom": [10.5, 10.5, 30.0], "elements": "O O Si Si Si Si O Si O O O Si O O O O O O O O Si Si Si Si O O O O O O O Si O O O O O O Si O Si O O O Si Si Si Si O O Si Si Si O O O Si O O O O O O Si Si Si O O O O O O Hf O O O Hf O Hf O O Hf Hf O Hf O O O O Hf O Hf Hf O O O O O O O O O O O O O O O O Hf O O Hf Hf O Hf O O O O Hf Hf Hf O Hf Hf Hf Hf O O O O O O Hf O O O O Hf Hf O O Hf O O O Sc O Sc Te O O Te O O Te O Sc Sc O O O O Te O", "tags": "0100001111100111010100100100001000100110110110111110111110110001001100001121112222212221222111221122212121111112122221121212122112112221121121211111111111111111111111", "positions_angstrom": [[1.488, 1.186, 7.203], [3.835, 1.347, 10.373], [5.208, 3.607, 6.547], [2.001, 6.512, 8.768], [0.108, 1.765, 7.898], [2.524, 10.424, 6.977], [0.336, 3.737, 11.347], [8.005, 1.015, 12.088], [3.537, 3.274, 12.069], [3.739, 0.844, 13.034], [6.993, 2.269, 12.174], [10.142, 4.735, 8.198], [2.964, 9.984, 8.496], [9.753, 9.044, 10.816], [4.478, 9.311, 10.245], [3.49, 5.687, 12.849], [0.076, 7.246, 5.404], [9.076, 7.824, 13.246], [6.92, 10.474, 6.416], [5.74, 9.216, 13.135], [5.449, 0.636, 6.75], [6.545, 5.991, 6.689], [4.306, 4.692, 11.878], [3.738, 6.014, 6.412], [5.057, 3.62, 8.164], [6.732, 3.88, 10.123], [7.717, 6.801, 5.933], [5.443, 2.107, 6.07], [2.614, 6.814, 5.58], [1.752, 9.341, 6.046], [2.54, 7.273, 10.102], [5.653, 4.68, 9.227], [9.348, 0.839, 7.388], [1.266, 7.563, 7.772], [7.763, 7.805, 10.839], [9.539, 5.99, 7.377], [3.376, 6.123, 7.997], [3.484, 9.379, 14.872], [9.664, 4.82, 11.037], [9.103, 8.836, 6.518], [3.925, 0.404, 14.58], [0.196, 1.751, 9.512], [10.342, 3.314, 7.417], [9.51, 1.544, 11.888], [7.002, 3.808, 11.705], [9.23, 7.217, 6.333], [3.194, 1.73, 11.813], [6.654, 9.975, 14.245], [4.44, 5.0, 10.274], [9.211, 4.537, 9.502], [0.281, 2.124, 11.09], [4.172, 0.146, 9.375], [3.732, 8.043, 10.902], [8.421, 4.499, 12.033], [10.078, 6.361, 11.261], [3.126, 8.421, 12.411], [9.22, 7.698, 11.672], [7.96, 9.428, 8.613], [1.605, 1.498, 11.733], [7.555, 0.069, 10.866], [6.523, 4.466, 6.121], [3.907, 4.44, 5.984], [3.986, 0.092, 6.23], [8.216, 9.251, 10.191], [1.427, 7.761, 6.155], [8.323, 10.082, 7.186], [2.414, 1.929, 18.8], [5.019, 7.193, 11.5], [5.176, 6.732, 6.222], [1.083, 5.178, 8.808], [6.45, 5.825, 8.34], [5.37, 0.556, 8.369], [6.992, 6.327, 20.776], [7.268, 7.909, 19.616], [7.064, 3.756, 23.09], [0.143, 6.959, 15.605], [3.398, 1.018, 20.697], [2.866, 6.701, 15.161], [7.064, 7.537, 24.469], [0.069, 6.29, 22.888], [3.564, 3.762, 23.1], [5.314, 4.872, 23.373], [3.562, 7.54, 24.475], [5.31, 2.871, 17.66], [5.314, -0.372, 23.382], [0.064, 3.761, 23.099], [8.814, 0.991, 24.862], [6.898, -0.14, 19.156], [1.813, 0.996, 24.869], [3.564, 2.292, 24.493], [5.314, 0.993, 24.859], [9.302, 8.43, 15.198], [5.421, 8.811, 19.735], [3.574, 9.841, 19.351], [1.814, 8.688, 24.906], [1.814, 3.44, 24.912], [2.02, 9.958, 17.152], [3.331, 1.528, 15.594], [8.81, 3.436, 24.911], [0.067, 9.015, 23.089], [3.556, 1.043, 22.906], [8.862, 5.365, 21.113], [1.812, 6.246, 24.853], [0.399, 9.503, 14.963], [7.062, 1.038, 22.904], [-0.269, 0.203, 19.038], [1.796, 4.479, 16.564], [5.41, 5.019, 21.207], [9.874, 8.034, 20.07], [5.533, 3.759, 19.356], [7.471, 2.758, 19.849], [3.552, 6.291, 22.889], [8.758, 9.3, 18.972], [0.066, 7.538, 24.474], [5.316, 8.684, 24.901], [1.814, -0.366, 23.387], [7.064, 9.011, 23.083], [1.843, 5.114, 21.277], [7.019, 5.166, 19.121], [3.562, 9.015, 23.089], [0.241, 6.494, 20.819], [0.064, 2.291, 24.494], [6.901, 1.089, 20.735], [8.815, 6.241, 24.841], [0.103, 1.1, 20.756], [8.814, 4.872, 23.373], [1.814, 4.878, 23.378], [3.722, 6.297, 20.627], [5.257, -0.194, 21.256], [5.317, 3.438, 24.912], [5.049, 2.194, 20.535], [2.042, 7.518, 20.455], [5.312, 6.244, 24.84], [0.066, 1.043, 22.907], [7.064, 2.289, 24.49], [5.314, 7.572, 21.291], [8.76, 0.19, 21.218], [8.813, 8.681, 24.899], [-0.122, 1.968, 16.39], [1.841, 8.433, 15.758], [8.815, -0.372, 23.382], [1.713, -0.145, 21.216], [7.062, 6.285, 22.885], [1.755, 3.69, 19.738], [0.33, 5.306, 19.17], [7.545, 2.715, 15.773], [3.599, 4.592, 19.405], [5.446, 2.672, 15.827], [4.366, 7.29, 19.016], [1.784, 1.411, 16.976], [4.601, 7.623, 13.367], [7.874, 0.268, 13.511], [5.571, 0.594, 14.895], [1.799, 8.98, 19.002], [1.966, 2.394, 21.217], [9.152, 8.595, 17.244], [9.3, 3.296, 15.654], [7.309, 9.015, 15.309], [0.532, 5.853, 17.201], [8.845, 4.146, 19.275], [4.378, 4.27, 15.208], [5.815, 4.554, 12.495], [-0.193, 2.885, 19.882], [9.324, 4.457, 17.174], [2.655, 4.849, 14.802], [1.765, 7.52, 17.686]]}, "run_times": ["melt and quench of 2 cells with the learned potential PET-MAD, 64 runs (166 atoms): 2,055 to 4,814 s each on 4 vCPUs (AMD EPYC, Intel Xeon).", "r²SCAN relaxation, 128 runs (166 atoms): 116 to 928 s each on 16 vCPUs (AMD EPYC, Intel Xeon).", "HSE06 single point, 4 runs (166 atoms): 445 to 542 s each on 16 vCPUs (AMD EPYC)."]}